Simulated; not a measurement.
{"formula": "GdSb2O4Cl", "space_group": "P4/mmm", "property": "band gap", "method": {"name": "HSE06, without phonons or spin–orbit coupling, but for the values that name the coupling", "program": "dft", "known_error": "In our tests on 31 oxides and halides of Zn, Cd, Ga, In, Ge, Sn or Sb, HSE06's gap was nearly always narrower than the measured one, by 0.55 eV on average."}, "notes": ["Whether the gap is direct is judged in the zone of the magnetic cell, which is twice as large as the crystal's primitive cell and folds its bands.", "That is with the moments along c, and is only an estimate, since a magnet's band edges may be other states in the two methods.", "The remaining notes are on the crystal's structure and ground state.", "r²SCAN can choose the wrong magnetic order, or give one to a crystal that really has none."], "structure": {"cell": {"a": 3.795, "c": 8.842}, "sites": [["Gd", "1a", 0, 0, 0], ["Sb", "2h", 0.5, 0.5, 0.2798], ["O", "4i", 0, 0.5, 0.163], ["Cl", "1b", 0, 0, 0.5]], "relaxed_in": "r²SCAN", "starting_structure": "a calculated one from the Alexandria database"}, "values": {"band_gap_eV": 1.66, "gap_type": "indirect", "least_direct_gap_eV": 2.47, "band_gap_with_spin_orbit_eV": 1.63}, "ground_state": {"method": "r²SCAN", "program": "dft", "energy_above_hull_meV_per_atom": 44, "band_gap_eV": 1.17, "band_gap_with_spin_orbit_eV": 1.14, "magnetic_order": "antiferromagnetic"}, "notes_on_the_results": {"notes": ["The gap with spin–orbit coupling is HSE06's, less the 0.03 eV that the coupling takes from the gap in r²SCAN on this structure.", "The remaining notes are on the crystal's structure and ground state.", "The crystal lies 44 meV per atom above another structure of this formula, one built by analogy with a form of YSb₂O₄Cl, in space group P42_12."]}, "run_times": {"this_property": ["HSE06 single point with band energies (16 atoms, 32 k-points, bands at 1 k-point, spin-polarised): 22 s on 16 vCPUs (Intel Xeon).", "PBEsol+U single point (16 atoms, 9 k-points, spin-polarised): 10 s on 4 vCPUs (Intel Xeon).", "HSE06 single point (16 atoms, 32 k-points, spin-polarised): 10 s on 16 vCPUs (AMD EPYC).", "Together these used 9.2 vCPU-minutes."]}}